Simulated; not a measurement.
{"formula": "Pb2ZnNpO8", "space_group": "Cmmm", "property": "refractive index and optical absorption", "method": {"name": "r²SCAN by independent particles, moved to HSE06's gap, without excitons, local fields, phonons or spin–orbit coupling", "program": "dft", "known_error": "We have no test on magnets, and in our tests on 54 other crystals with direct gaps over 1.2 eV, it missed the refractive index measured below the gap by 3% on average."}, "notes": ["Spin–orbit coupling, which is left out, splits a partly filled f shell, and may change the gap and this spectrum markedly.", "The onsets share the error of HSE06's gap. We have no test on such magnets, and in our tests on four magnetic dioxides of actinides HSE06 missed the measured gap by 0.3 eV on average.", "The remaining notes are on the crystal's structure and ground state.", "A partly filled 5f shell has several states in r²SCAN, and a calculation can end in one that is up to 0.1 eV per atom above the lowest, with another gap and another ranking of the magnetic orders.", "The ground state's moments on neptunium are the spins alone, without the orbital moments that spin–orbit coupling brings. The real moments on neptunium, and their order, may be quite different, or they may vanish.", "r²SCAN puts the filled 5f levels of neptunium too high and the empty ones too low, so the real gap may be much wider than r²SCAN's, as it was by 1.5 to 2 eV in our tests of three dioxides.", "With spin–orbit coupling a gap in r²SCAN is usually too narrow, so it needn't be nearer the real one than the gap without.", "r²SCAN can choose the wrong magnetic order, or give one to a crystal that really has none."], "caution": "Some of these results are doubtful; see the notes after them.", "values": {"refractive_index_at_long_wavelengths": 2.24, "electronic_permittivity": 5.01, "refractive_index_at_589_nm": 2.33, "refractive_index_at_589_nm_by_polarisation": {"along a": 2.31, "along b": 2.24, "along c": 2.44}, "birefringence_at_long_wavelengths": 0.181, "birefringence_at_589_nm": 0.196, "abbe_number": 16, "onset_of_direct_absorption_at_1_per_μm_eV": 3.48, "onset_above_band_gap_eV": 0.78, "onset_of_direct_absorption_at_10_per_μm_eV": 3.83, "direct_absorption_at_589_nm_per_μm": 0, "efficiency_of_an_ideal_solar_cell_0.5_μm_thick_by_direct_absorption_percent": 1.9}, "structure": {"cell": {"a": 7.033, "b": 7.094, "c": 6.509}, "sites": [["Pb", "4k", 0, 0, 0.2416], ["Zn", "2b", 0.5, 0, 0], ["Np", "2c", 0.5, 0, 0.5], ["O", "4g", 0.2052, 0, 0], ["O", "4h", 0.1936, 0, 0.5], ["O", "8n", 0, 0.3136, 0.2651]], "relaxed_in": "r²SCAN", "starting_structure": "a calculated one from the Alexandria database"}, "ground_state": {"method": "r²SCAN", "program": "dft", "energy_above_hull_meV_per_atom": 61, "magnetic_order": "antiferromagnetic"}, "notes_on_the_results": {"notes": ["Every transition is moved up by 1.50 eV, which makes the least direct gap 2.84 eV, as in HSE06. The band gap in HSE06 is 2.70 eV, and without phonons nothing is absorbed between the two.", "The transition across r²SCAN's least direct gap is forbidden or nearly so: its Kane energy 2|p|²/m is under 0.01 eV. The first transition at that point whose mean Kane energy is 1 eV or more lies 2.13 eV higher.", "Direct absorption that is under 1 per μm, but can still matter in a thick piece, begins at the least direct gap of 2.84 eV.", "Some polarisation reaches 1 per μm at 3.44 eV, and at 3.64 eV all of them do, a spread of 0.19 eV. By axis, it is first reached at 3.45 eV along a, 3.63 eV along b and 3.44 eV along c.", "Up to 10 eV, the mean ε₂, smoothed by 0.1 eV, has peaks of 6.1 at 6.1 eV and 3.5 at 9.5 eV.", "Sunlight (AM1.5G) offers 4.0 mA/cm² above the band gap of 2.70 eV, of which a film 500 nm thick on a mirror, with no reflection at its front, absorbs 0.9 by direct transitions. With only the radiative loss of a perfect absorber with that gap, a film's efficiency would be 1.9%. That is as uncertain as the absorption near the edge.", "The shift exceeds the gap that it corrects, so the strength of the absorption near the edge is uncertain. Where that absorption is strong, the index is uncertain too, even at long wavelengths. In a magnet one shift for all transitions is crude, and those within an ion's own shell, which colour many such crystals, are missing. With Pb and Np, spin–orbit coupling could lower the edge by anything from almost nothing to about 1.2 eV, and no value from this spectrum is corrected for that. If p, d or f levels of Pb and Np form a band edge, spin–orbit coupling mixes them, which can brighten a weak or forbidden transition, though not one that parity forbids, and can shrink the spread between polarisations. r²SCAN misplaces the f levels of Np, so the transitions from or to them are unreliable."]}, "run_times": {"this_property": ["HSE06 single point with band energies, 2 runs (24 atoms, 30 k-points, bands at 8 k-points, spin-polarised): 11 to 13 min each on 16 vCPUs (Intel Xeon).", "PBEsol+U single point, 2 runs (24 atoms, 8 k-points, spin-polarised): 26 to 34 s each on 4 vCPUs (Intel Xeon).", "PBEsol+U search for the lowest filling of the orbitals (24 atoms, 8 k-points, spin-polarised, light settings): 18 s on 4 vCPUs (Intel Xeon).", "r²SCAN single point with independent-particle optics, 2 runs (24 atoms, 128 k-points, spin-polarised): 84 s (1 k-point for the optics, 55 empty bands) and 16 min (95 empty bands, k·p interpolation between the k-points) on 16 vCPUs (Intel Xeon).", "Together these used 11 vCPU-hours."]}}